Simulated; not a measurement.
{"formula": "KMgP", "space_group": "P4/nmm", "property": "surface energy and band edges", "of": {"face": "(1 0 1)", "termination": "K, with Mg at 0.54 Å beneath it as cut"}, "method": {"name": "r²SCAN on a slab, with HSE06 for the band edges that are marked so", "program": "dft", "known_error": "In our tests on ten faces, ionisation energies were on average 0.4 eV off in HSE06 and 0.8 in r²SCAN, and up to 1.1 and 1.7 too low (MgO), and seven faces' affinities 0.3 and 0.4 eV off on average, and up to 0.9 and 1.2; the surface energy is untested."}, "notes": ["The band edges are the crystal's own, and leave out the face's states in the gap.", "The cut breaks 10.3 K–P (3.41 Å) and 5.1 Mg–P (2.63 Å) bonds per nm², for the two new faces together.", "The slab is bare and stoichiometric. A learned potential (PET-OMat) chose its cut and starting positions, from which r²SCAN relaxed it, with its middle held. A reconstruction may have been missed.", "The remaining notes are on the crystal's structure and ground state.", "The gap in r²SCAN is typically 20 to 30% too narrow, by our tests."], "caution": "Some of these results are doubtful; see the notes after them.", "values": {"surface_energy_J_per_m2": 0.54, "ionisation_energy_eV": 2.81, "electron_affinity_eV": 0.51, "ionisation_energy_hse06_eV": 3.04, "electron_affinity_hse06_eV": 0.54, "gap_at_face_eV": 1.79, "empty_surface_states_below_conduction_bottom_eV": 0.51, "tensile_surface_stress_averaged_over_directions_N_per_m": 0.8, "outer_atoms_move_out_from_slab_middle_A": {"K": -0.05}}, "structure": {"origin_choice": 2, "cell": {"a": 4.448, "c": 7.562}, "sites": [["K", "2c", 0.25, 0.25, 0.3602], ["Mg", "2a", 0.75, 0.25, 0], ["P", "2c", 0.25, 0.25, 0.8151]], "relaxed_in": "r²SCAN", "starting_structure": "a calculated one from the Materials Project", "slab": {"atoms": 36, "thickness_A": 23.0, "surface_cell": {"a": 4.45, "b": 8.77, "gamma": 90.0}}}, "ground_state": {"method": "r²SCAN", "program": "dft", "energy_above_hull_meV_per_atom": 0, "magnetic_order": "none"}, "notes_on_the_results": {"notes": ["The lowest of the face's empty states lies only 1.02 eV under the vacuum level, and so may reach well outside the face."]}, "run_times": {"this_property": ["The learned potential PET-OMat, first guess at the structure, which DFT may not use (6 atoms): 10 s on 4 vCPUs (Intel Xeon).", "The learned potential PET-OMat, screening and relaxations of candidate slabs, 3 runs (at most 128 atoms): from 59 s (1 face) to 2.1 min (12 faces) on 16 vCPUs, summing to 4.1 min.", "r²SCAN relaxation in a fixed cell (12 atoms, 16 k-points, cell with vacuum, 4 steps): 14 s on 4 vCPUs (Intel Xeon Platinum 8488C).", "r²SCAN single point, 2 runs: 5 s (6 atoms, 100 k-points) and 7 s (12 atoms, 25 k-points, cell with vacuum) on 4 vCPUs (Intel Xeon 6975P-C).", "r²SCAN relaxation in a fixed cell (18 atoms, 16 k-points, cell with vacuum, 2 steps): 14 s on 4 vCPUs (Intel Xeon).", "r²SCAN relaxation in a fixed cell, 4 runs (8 k-points, cell with vacuum): from 9 s (36 atoms, 2 steps) to 19 s (48 atoms, 5 steps) on 16 vCPUs, summing to 58 s.", "r²SCAN single point, 7 runs: from 8 s (6 atoms, 105 k-points) to 34 s (24 atoms, 15 k-points, cell with vacuum) on 4 vCPUs (Intel Xeon), summing to 2.1 min.", "r²SCAN single point, 3 runs (cell with vacuum): from 15 s (36 atoms, 15 k-points) to 31 s (48 atoms, 10 k-points) on 16 vCPUs (Intel Xeon), summing to 62 s.", "r²SCAN single point with band energies, 3 runs (cell with vacuum): from 5 s (18 atoms, 25 k-points, bands at 23 k-points) to 74 s (36 atoms, 15 k-points, bands at 26 k-points) on 16 vCPUs, summing to 1.8 min.", "r²SCAN single point with band energies (6 atoms, 75 k-points, bands at 1 k-point): 4 s on 4 vCPUs (Intel Xeon).", "HSE06 single point with band energies (6 atoms, 75 k-points, bands at 3 k-points): 12 s on 16 vCPUs (AMD EPYC).", "HSE06 single point, 3 runs (cell with vacuum): from 7 s (12 atoms, 9 k-points) to 50 s (30 atoms, 3 k-points) on 16 vCPUs (Intel Xeon), summing to 98 s.", "Together these used 2.8 vCPU-hours.", "These runs were for 3 cuts of its faces together."]}}